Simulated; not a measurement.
{"reaction": "RuCp2 + H2 → RuCpH + CpH", "what": "Exchange of Cp in bis(cyclopentadienyl)ruthenium with H2, in the gas", "ligands": {"Cp": "cyclopentadienyl"}, "about": "Each species is calculated as one uncharged molecule in vacuum, in its lowest form found, whatever its form in a real solid, liquid or vapour. Molecules are chosen to fill series, and some have never been made.", "series": ["Exchange of Cp in MCp2 with H2, in the gas", "Exchange of X in RuX2 with H2, in the gas", "Exchange of Cp in RuCp2 with a co-reactant, in the gas"], "method": {"program": "The DFT code, in Gaussian basis sets, with all electrons and scalar relativity (X2C).", "structures": "Shapes, conformers and spins were searched with the learned potential OrbMol-v2. The lowest few of each spin were then relaxed in PBE0-D3(BJ), which also gave the harmonic vibrations. That used x2c-TZVPPall on C and H, and the energies' basis on other atoms.", "energies": "Single points on those structures, each with a search for lower electronic states, in x2c-TZVPPall (quadruple zeta from K on) with added diffuse functions, and with no counterpoise correction. Open shells are unrestricted, and so is a singlet where that lowers it. Each species has the spin that is lowest in ωB97M-V, which is the main method. ωB97M(2) is a double hybrid. Its second-order term can fail badly for a partly filled d shell, above all in the first row.", "CCSD(T)": "On restricted Hartree–Fock orbitals, in x2c-TZVPPall, plus MP2's change on going to x2c-QZVPPall with added diffuse functions. Hf to Hg instead have cc-pwCVTZ-PP and cc-pwCVQZ-PP, with core potentials. The valence is correlated, with any shells just under it, and the rest is frozen. It isn't extrapolated to a complete basis.", "thermal_terms": "An ideal gas at 1 bar, of rigid rotors with PBE0-D3(BJ)'s unscaled harmonic vibrations. The entropy of modes under about 100 cm⁻¹ is damped by Grimme's formula. Only one conformer counts, so entropies and free energies of floppy molecules are rough. All the methods share these terms, and the spin–orbit shift.", "charges_and_bond_orders": "Intrinsic charges and spin populations come from the DFT code's own form of intrinsic atomic orbitals, and bond orders are Wiberg–Mayer indices in similar orbitals.", "spin_orbit_coupling": "Its shift is that of self-consistent two-component PBE0, in a triple-zeta basis with spin–orbit core potentials on heavy atoms. A light degenerate radical has its first-order lowering instead, and a free F, Cl or Br atom has its hydride's shift plus that lowering (an atom's from the DFT code's built-in PBE atom)."}, "check_against_measurements": "This reaction counts as unchecked, as the check had too few cases like it. On 30 measured exchange enthalpies (nearly all the mean, per ligand, of replacing all of a centre's halides, methyls or hydrides with HF or water), ωB97M-V is off by a mean of 5 kJ/mol (11%), and passes the marks that were set beforehand.", "check_of_the_search": "Of 139 random reactions that were searched again, with 2.5 times the effort and other random starts, 0 of 263 species and 2 of 32 saddles came out over 4 kJ/mol lower. The largest fall in a barrier was 41 kJ/mol (13%). The reaction enthalpies moved by a mean of 0.1 kJ/mol (0.04%). That leaves out 1 whose repeat hadn't ended.", "products_less_reactants": {"enthalpy_at_298_K_kJ_per_mol": {"ωB97M-V": 356.6, "PBE0-D3(BJ)": 357.8, "r²SCAN-D4": 358.8, "ωB97M(2)": 392.3, "CCSD(T)": 374.6}, "agreement": "The 5 values agree on its sign. They span 36 kJ/mol, or 10% of ωB97M-V's.", "its_parts_kJ_per_mol": {"ωB97M-V electronic energy": 352.2, "spin–orbit shift": -0.7, "PBE0-D3(BJ) zero-point energy": 8.6, "heating to 298 K": -3.5}, "PBE0-D3(BJ)_entropy_at_298_K_J_per_mol_K": 100, "ωB97M-V_Gibbs_energy_at_1_bar_kJ_per_mol": {"298 K": 327, "500 K": 307, "700 K": 288}, "D3(BJ)_dispersion's_part_of_PBE0's_value_kJ_per_mol": 14.3}, "barrier": {"path": "One step, in the reactant's spin, in which one molecule of the co-reactant binds to the centre, and passes a hydrogen to the leaving ligand's donor atom. No other mechanism was searched, and one may be faster. Oxidative addition followed by reductive elimination, a common path on a centre with d electrons to spare, wasn't searched.", "search": "It's the lowest found in 24 tries with the learned potential OrbMol-v2, refined in PBE0-D3(BJ). It was followed downhill to both sides in PBE0-D3(BJ) too.", "check_against_measurements": "This kind of step is unchecked, as the check had no such case. A check on 9 measured activation energies (of β-hydride elimination from alkyls of B, Al and Ga, and of the decay of SiH4, Si2H6 and GeH4) missed its marks, as only 5 gave a saddle in PBE0. With ωB97M-V added for such saddles, 9 of the same cases give one, and ωB97M-V is off by a mean of 10 kJ/mol (6.3%), and most on Si2H6, whose saddle lies under its products. Its changes between like molecules are 83% off, and too few are clear for a verdict.", "notes": ["In enthalpy the saddle lies below the separate products, so parting those takes more than this barrier."], "from_the_separate_reactants_to_the_saddle_without_tunnelling": {"enthalpy_at_298_K_kJ_per_mol": {"ωB97M-V": 207.0, "PBE0-D3(BJ)": 193.4, "r²SCAN-D4": 182.2, "ωB97M(2)": 211.2, "CCSD(T)": 198.5}, "agreement": "The 5 values agree on its sign. They span 29 kJ/mol, or 14% of ωB97M-V's.", "its_parts_kJ_per_mol": {"ωB97M-V electronic energy": 206.2, "spin–orbit shift": -0.1, "PBE0-D3(BJ) zero-point energy": 6.9, "heating to 298 K": -6.0}, "PBE0-D3(BJ)_entropy_at_298_K_J_per_mol_K": -88, "ωB97M-V_Gibbs_energy_at_1_bar_kJ_per_mol": {"298 K": 233, "500 K": 252, "700 K": 271}, "D3(BJ)_dispersion's_part_of_PBE0's_value_kJ_per_mol": -6.8}, "saddle_in_PBE0-D3(BJ)": {"imaginary_wavenumber_cm⁻¹": 668, "breaking": [{"bond": "H–H", "length_Å": 1.766, "order": 0.09}, {"bond": "Ru–C", "length_Å": 2.322, "order": 0.3}], "forming": [{"bond": "C–H", "length_Å": 1.64, "order": 0.34}, {"bond": "Ru–H", "length_Å": 1.58, "order": 0.68}], "moving_hydrogen's_intrinsic_charge_e": 0.03, "centre's_intrinsic_charge_e": 0.56, "atoms_Å": "Ru 0.000 0.000 0.000; C 0.227 0.122 -2.308; C 0.905 1.104 -1.499; C -0.136 1.980 -1.079; C -1.238 1.833 -2.047; C -1.008 0.761 -2.821; H 0.754 -0.660 -2.839; H 1.971 1.206 -1.365; H 0.030 2.886 -0.512; H -2.117 2.461 -2.063; H -1.672 0.317 -3.548; C 1.849 -0.609 1.215; C 1.000 -1.722 0.999; C -0.260 -1.450 1.602; C -0.199 -0.136 2.156; C 1.109 0.374 1.909; H 2.869 -0.515 0.876; H 1.268 -2.633 0.487; H -1.103 -2.120 1.642; H -0.982 0.364 2.702; H 1.467 1.350 2.200; H -1.563 0.153 -0.165; H -0.598 -0.837 -1.264"}}, "rates": {"method": "Transition-state theory for this one path, with no tunnelling or recrossing, for a free precursor molecule in 100 Pa of the co-reactant. It's capped where the step or its reverse would outrun the collisions of hard spheres 5 Å across. Oxidative addition followed by reductive elimination, a common path on a centre with d electrons to spare, wasn't searched. It's the forward rate alone, in the high-pressure limit, so a small molecule at a reactor's pressure can be far slower, and a surface far faster. The rates aren't checked against measurements, and an error of 10 kJ/mol changes one 8-fold at 300 °C. The methods share their entropies, whose error can be tenfold too, and isn't in the spread.", "200 °C": {"log10_of_the_rate_per_s": {"ωB97M-V": -27.4, "PBE0-D3(BJ)": -27.5, "r²SCAN-D4": -27.6, "ωB97M(2)": -31.3, "CCSD(T)": -29.4}, "spread_across_methods_in_powers_of_ten": 3.9, "in_ωB97M-V": {"set_by": "the products' parting", "ΔH_kJ_per_mol": 353, "log10_of_the_prefactor_of_exp(−ΔH/RT)_per_s": 11.6}}, "300 °C": {"log10_of_the_rate_per_s": {"ωB97M-V": -20.6, "PBE0-D3(BJ)": -20.7, "r²SCAN-D4": -20.8, "ωB97M(2)": -23.9, "CCSD(T)": -22.3}, "spread_across_methods_in_powers_of_ten": 3.3, "in_ωB97M-V": {"set_by": "the products' parting", "ΔH_kJ_per_mol": 351, "log10_of_the_prefactor_of_exp(−ΔH/RT)_per_s": 11.4}}, "400 °C": {"log10_of_the_rate_per_s": {"ωB97M-V": -15.9, "PBE0-D3(BJ)": -16.0, "r²SCAN-D4": -16.1, "ωB97M(2)": -18.7, "CCSD(T)": -17.3}, "spread_across_methods_in_powers_of_ten": 2.8, "in_ωB97M-V": {"set_by": "the products' parting", "ΔH_kJ_per_mol": 350, "log10_of_the_prefactor_of_exp(−ΔH/RT)_per_s": 11.3}}}, "species": [{"species": "RuCp2", "name": "bis(cyclopentadienyl)ruthenium", "formula": "C10H10Ru", "spin": "singlet", "spins_tried": ["singlet", "triplet", "quintet"], "starts_relaxed": {"by the learned potential": 46, "by DFT, until clearly higher": 3}, "in_PBE0-D3(BJ)": {"bonds_to_the_centre": [{"ligand": "Cp", "count": 2, "binds": "by 5 of its 5 possible donor atoms", "distances_Å": {"Ru–C": [2.17, 2.17, 2.17, 2.17, 2.17]}, "sum_of_those_bonds'_orders": 1.74, "ligand's_intrinsic_charge_e": -0.29}], "angles_degrees": {"Cp–Ru–Cp": [180]}, "centre's_charge_e": {"intrinsic": 0.59, "Bader": 0.62}, "dipole_moment_D": 0.0, "highest_filled_level_eV": -6.02, "orbital_gap_eV": 5.87, "zero_point_energy_kJ_per_mol": 446.1, "entropy_at_298_K_J_per_mol_K": 363, "strongest_harmonic_infrared_bands_[cm⁻¹,km/mol]": [[469, 48], [829, 74], [1029, 34], [1144, 29], [3261, 26]], "atoms_Å": "Ru 0.000 0.000 0.000; C -0.090 -0.221 -2.157; C 1.058 0.549 -1.814; C 0.614 1.731 -1.156; C -0.808 1.692 -1.092; C -1.243 0.486 -1.711; H -0.087 -1.169 -2.671; H 2.083 0.285 -2.022; H 1.245 2.520 -0.778; H -1.443 2.448 -0.658; H -2.267 0.168 -1.828; C 0.098 -1.916 1.015; C -1.055 -1.209 1.461; C -0.620 -0.003 2.080; C 0.802 0.036 2.016; C 1.245 -1.146 1.358; H 0.101 -2.870 0.512; H -2.078 -1.534 1.355; H -1.256 0.746 2.525; H 1.432 0.820 2.405; H 2.271 -1.415 1.161"}}, {"species": "H2", "name": "hydrogen", "formula": "H2", "smiles": "[H][H]", "spin": "singlet"}, {"species": "RuCpH", "name": "(cyclopentadienyl)hydridoruthenium", "formula": "C5H6Ru", "spin": "singlet", "spins_tried": ["singlet", "triplet", "quintet"], "starts_relaxed": {"by the learned potential": 38, "by DFT, until clearly higher": 4}, "in_PBE0-D3(BJ)": {"bonds_to_the_centre": [{"ligand": "Cp", "count": 1, "binds": "by 5 of its 5 possible donor atoms", "distances_Å": {"Ru–C": [2.068, 2.069, 2.119, 2.121, 2.226]}, "sum_of_those_bonds'_orders": 2.44, "ligand's_intrinsic_charge_e": -0.13}, {"ligand": "H", "count": 1, "distances_Å": {"Ru–H": 1.659}, "bond_order": 0.72, "relaxed_force_constant_N_per_m": 192, "ligand's_intrinsic_charge_e": -0.33}], "angles_degrees": {"Cp–Ru–H": [132]}, "centre's_charge_e": {"intrinsic": 0.46, "Bader": 0.55}, "dipole_moment_D": 2.11, "highest_filled_level_eV": -5.67, "orbital_gap_eV": 3.92, "zero_point_energy_kJ_per_mol": 237.3, "entropy_at_298_K_J_per_mol_K": 320, "strongest_harmonic_infrared_bands_[cm⁻¹,km/mol]": [[457, 26], [581, 26], [649, 31], [819, 50], [1865, 440]], "atoms_Å": "Ru 0.000 0.000 0.000; C -0.100 -1.130 1.730; C -0.025 -1.984 0.585; C 1.234 -1.721 -0.058; C 1.962 -0.775 0.708; C 1.115 -0.362 1.767; H -0.908 -1.074 2.441; H -0.766 -2.698 0.263; H 1.573 -2.186 -0.972; H 2.941 -0.383 0.480; H 1.347 0.400 2.498; H -1.609 0.256 -0.311"}}, {"species": "CpH", "name": "cyclopentadiene", "formula": "C5H6", "smiles": "C1=CCC=C1", "spin": "singlet"}], "run_times": ["search over shapes, conformers and spins, with the learned potential OrbMol-v2, 4 runs (2 to 21 atoms): 10 to 157 s each on 4 vCPUs (AMD EPYC, Intel Xeon).", "PBE0-D3(BJ) relaxations and vibrations, in the DFT code (21 atoms): 470 s on 8 vCPUs (AMD EPYC).", "single points in four functionals, with PBE0's charges and bond orders, in the DFT code, 2 runs (21 to 23 atoms): 404 to 503 s each on 8 vCPUs (AMD EPYC).", "PBE0-D3(BJ) relaxations and vibrations, in the DFT code, 3 runs (2 to 12 atoms): 3 to 599 s each on 4 vCPUs (AMD EPYC).", "single points in four functionals, with PBE0's charges and bond orders, in the DFT code, 3 runs (2 to 12 atoms): 10 to 751 s each on 4 vCPUs (AMD EPYC).", "PBE0 single points without and with spin–orbit coupling, in the DFT code, 2 runs (21 to 23 atoms): 17 to 25 s each on 8 vCPUs (AMD EPYC).", "CCSD(T) in a triple-zeta basis, and MP2 in a quadruple-zeta one, in the DFT code, 2 runs (21 to 23 atoms): 28 to 36 s each on one H100.", "PBE0 single points without and with spin–orbit coupling, in the DFT code, 3 runs (2 to 12 atoms): 3 to 23 s each on 4 vCPUs (AMD EPYC).", "CCSD(T) in a triple-zeta basis, and MP2 in a quadruple-zeta one, in the DFT code (2 atoms): 3 s on 4 vCPUs (AMD EPYC).", "CCSD(T) in a triple-zeta basis, and MP2 in a quadruple-zeta one, in the DFT code (12 atoms): 87 s on 16 vCPUs (AMD EPYC).", "CCSD(T) in a triple-zeta basis, and MP2 in a quadruple-zeta one, in the DFT code (11 atoms): 24 s on 8 vCPUs (AMD EPYC).", "search for the saddle point, with the learned potential OrbMol-v2 (23 atoms): 555 s on 4 vCPUs (AMD EPYC).", "PBE0-D3(BJ) saddle search and vibrations, in the DFT code (23 atoms): 608 s on 8 vCPUs (AMD EPYC)."]}